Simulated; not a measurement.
{"formula": "Sc6SbAs2S3", "space_group": "C2/m", "property": "optical response and colour of a metal", "method": {"name": "r²SCAN", "program": "dft", "known_error": "In our tests on 21 metals, its reflectance near 633 nm missed the measured one by 4 percentage points in the median, but by 19 to 28 in copper, TiN and AuAl₂, and in an earlier test by 38 in VN."}, "notes": ["The spectrum is that of independent particles, without local fields or spin–orbit coupling. The free electrons' damping isn't calculated, but taken as 0.1 eV. The transitions between bands are smeared by 0.1 eV, and their lifetimes, which would smooth peaks and dips, are left out.", "A reflectance is a flat surface's at normal incidence, and the colour is that of its mirror reflection in daylight. They and ε are means over polarisations. The film is free-standing and has that mean ε, and the sunlight is AM1.5G. The sphere is far smaller than the wavelength, and a value for a range is a mean over photon energy.", "The lowest plasmon is taken as the first energy at which ε₁ rises through zero with an ε₂ under 2, or under 5 if that zero is sharp. The strongest peak of energy loss can lie far higher. Over 8 eV ε₁ often grazes zero, so the plasmon can be many eV wide, and another zero could have counted. Its energy hasn't been tested against measurement."], "values": {"unscreened_plasma_energy_of_free_electrons_eV": 3.76, "least_unscreened_plasma_energy_over_polarisations_eV": 3.17, "polarisation_of_plasmon_and_onset": "in the direction in which the crystal conducts best", "lowest_plasmon_eV": 18.07, "interband_onset_eV": null, "reflectance_percent": {"450 nm": 35, "550 nm": 31, "633 nm": 31, "650 nm": 30}, "permittivity_at_633_nm": {"ε1": 4.8, "ε2": 7.4}, "interband_ε2": {"0.5 eV": 31, "0.75 eV": 8.7, "1 eV": 5.1, "1.25 eV": 5.1, "1.5 eV": 5.7, "2 eV": 7.3, "3 eV": 9.1, "5 eV": 7.9}, "colour_CIELAB": {"L*": 63, "a*": 1, "b*": -4, "C*": 4}, "sunlight_absorbed_by_an_opaque_piece_percent": 57, "daylight_through_a_10_nm_film_percent": 48, "width_of_hyperbolic_range_eV": 0.0, "absorption_of_a_small_sphere_in_water_um2_per_um3": {"400 to 700 nm": 15, "700 to 1350 nm": 15}, "mean_interband_ε2_from_800_to_2500_nm": 8.2}, "structure": {"cell": {"a": 16.702, "b": 3.821, "c": 7.686, "beta": 103.18}, "sites": [["Sc", "4i", 0.168, 0, 0.5833], ["Sc", "4i", 0.1739, 0, 0.0893], ["Sc", "4i", 0.5002, 0, 0.2725], ["Sb", "2a", 0, 0, 0], ["As", "4i", 0.3331, 0, 0.6661], ["S", "2c", 0, 0, 0.5], ["S", "4i", 0.3343, 0, 0.1677]], "relaxed_in": "r²SCAN", "starting_structure": "a calculated one from the Alexandria database"}, "ground_state": {"method": "r²SCAN", "program": "dft", "energy_above_hull_meV_per_atom": 44, "magnetic_order": "none"}, "notes_on_the_results": {"notes": ["The free electrons' plasma energy is 3.76 eV (4.3 along a, 3.7 along b and 3.2 perpendicular to the ab plane). The plasmon is given for light polarised in the direction in which the crystal conducts best. That polarisation's ε₁ first rises through zero at 1.35 eV, but with an ε₂ of 4.8 that is too damped to count as a plasmon. With such a loss a zero counts only if its width is under a fifth of its energy, and this one's width is 0.45 eV. The lowest zero that is sharp, or has little loss, is the plasmon at 18.07 eV.", "Up to 8 eV, the mean ε₂ of the transitions between bands has a local peak of 9.2 at 2.9 eV. For light polarised in the direction in which the crystal conducts best, the ε₂ of the transitions between bands is already over 1 at 0.3 eV, the lowest energy that is looked at, so no onset is given. A clear window, in which it stays under 1 just above the plasmon, is looked for only where the plasmon lies under 5 eV.", "At 633 nm, depending on the polarisation, the reflectance runs from 27 to 34%, a contrast of 7 points.", "Between 0.5 and 5 eV, a small sphere of it in water absorbs with its most prominent peak at 1.24 eV, where its cross-section for each volume is 22 μm² per μm³ and ε is −2.4 + 4.9i for the polarisation that absorbs most. By 5 eV that cross-section has risen further, to 44. The sphere's plasmon needs ε₁ near −3.5 and a small ε₂.", "From 7.41 eV to 8 eV, the highest that is looked at, ε₁ is negative for one polarisation and positive for another, and that is the widest of several such stretches. But to count as hyperbolic it has to be larger in size than ε₂ in both, and no such range is 0.05 eV wide. Within that stretch it comes nearest at 7.99 eV, where ε is −0.51 + 5.5i at 50° from a and 0.34 + 5.1i at 37° from c."]}, "run_times": {"this_property": ["r²SCAN single point with independent-particle optics (12 atoms, 288 k-points, 144-point k-mesh for the optics, 165 bands, k·p interpolation between the k-points): 59 s on 16 vCPUs (AMD EPYC)."]}}